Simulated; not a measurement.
{"property": "adsorption energy", "adsorbate": "Si(OEt)4", "adsorbate_name": "tetraethoxysilane", "adsorbate_formula": "C8H20O4Si", "surface": "bare CoSi₂(111), ending in a Si–Co–Si trilayer", "series": ["Adsorption of the compounds SiX4 on bare CoSi₂(111), ending in a Si–Co–Si trilayer, changing the ligands", "Adsorption of Si(OEt)4 on bare silicides and aluminides, changing the compound"], "definition": "The energy of the slab with one adsorbate, less those of the relaxed clean slab and the free adsorbate, so that a negative one means binding. It has no zero-point, thermal or spin–orbit term.", "method": "Plane-wave PAW DFT, with a dipole correction and Gaussian smearing of 0.2 eV, extrapolated to none. r²SCAN+rVV10 relaxed the slabs at a cutoff of 570 eV with a shifted 3×3 mesh. rev-vdW-DF2 and vdW-DF2 each relaxed the lowest structure and its references again, with no search of its own (so a looser form may be lower in it) and with the slab scaled to its own lattice, at 510 eV (570 for vdW-DF2). The free adsorbate is in a box, at Γ with 0.01 eV of smearing, relaxed from a conformer that the learned potential OrbMol chose. The DFT code's cutoffs are the middle of a smooth edge, and its single points have its search for lower electronic states. The slab's runs have no spin.", "slab": "The slab was cut from the bulk crystal, with 3 Si–Co–Si trilayers. The lowest is held at the bulk's places. Its cell has 54 Si and 27 Co, and one adsorbate on one side, which is 0.91 per nm².", "search": "The learned potential PET-MAD with D3 and another learned potential proposed poses from 240 starts and 48 further moves. DFT took a few steps in 10 trials, and went on to relax 2. The search was for the whole molecule, and didn't look for its reactions, whose products may lie much lower. Starts were put in contact, so a barrier may lie between the gas and a structure here.", "known_errors": "This sort of face wasn't checked against measurements. On others r²SCAN+rVV10 mostly bound small adsorbates too strongly, with mean errors of 23% for atoms, radicals and CO on bare metals, 31% for other molecules there and 41% on bare conducting compounds. Against the RPA on its own structures, on Cu, Ru, Mo and TiN, r²SCAN+rVV10 bound molecules more strongly by 0.42 eV on average (44%, in 38 cases), and atoms and radicals by 0.45 eV (12%, in 17). rev-vdW-DF2 did so by 21% and 13%. In 70 random cases, two searches that were at least as thorough as this one differed by over 0.05 eV in five (by up to 1.2 eV, or about 50%), and in a sixth only one of them found a minimum with the molecule whole. So a lower structure is missed in a few per cent or more. In 25 cases, 1.3 to 2 times the area moved the energy by 0.02 eV on average (1%), and 0.19 at most. On ten metallic faces two more held layers moved CO's and O's energies by 0.06 eV on average (2%), and by 0.13 at most.", "adsorption_energy_eV": {"r²SCAN+rVV10": -1.71, "rev-vdW-DF2": -1.39, "vdW-DF2": null}, "why_null": {"vdW-DF2": "It didn't keep this form in that functional. It is split into C6H15O3Si (bonded to the surface's Co and Si) and C2H5O (bonded to the surface's Si). Within the adsorbate 1 Si–O bond opened."}, "agreement": "The 2 functionals agree on the sign. They span 0.32 eV, or 19% of r²SCAN+rVV10's value.", "log10_of_the_desorption_rate_per_s": {"about": "Only an estimate, which takes the binding energy for the barrier. Its prefactor of 1e16 per second is assumed, and could be off by two or three powers of ten. Each 0.1 eV of error in the energy is about another, and r²SCAN+rVV10 mostly binds too strongly, so the true rate is probably higher, and may lie outside the range. A reaction may come first.", "150 °C": {"r²SCAN+rVV10": -4, "range_over_the_functionals": [-4, -1]}, "300 °C": {"r²SCAN+rVV10": 1, "range_over_the_functionals": [1, 4]}}, "in_r²SCAN+rVV10": {"geometry": {"about": "A bond here is a distance within 0.4 Å of the sum of two covalent radii, or 0.3 Å with H.", "binding": "Its Si is bonded to 1 Co of the surface; 3 of its O are each bonded to 1 Si of the surface.", "bonds_to_the_surface": {"adsorbate Si (which had bonds to 4 O) to surface Co": {"ang": [2.33], "bond_index_ICOBI": [0.41]}, "adsorbate O (which had bonds to 1 C and 1 Si) to surface Si": {"ang": [1.8, 1.8, 1.83], "bond_index_ICOBI": [0.5, 0.5, 0.46]}}, "height_of_its_lowest_Si_over_the_outermost_Si_ang": 1.76, "its_most_changed_bonds_free_and_adsorbed_ang": {"Si–O": [[1.625, 1.871], [1.625, 1.866], [1.625, 1.76], [1.625, 1.674]], "C–O": [[1.427, 1.473], [1.427, 1.468], [1.427, 1.467], [1.427, 1.421]], "C–C": [[1.514, 1.504], [1.514, 1.505], [1.514, 1.506], [1.514, 1.512]]}, "largest_move_in_the_slab_but_for_H_ang": {"Co": 0.13}, "shortest_distance_to_its_periodic_images_ang": 2.85}, "parts_of_the_energy_eV": {"straining_the_slab": 0.13, "straining_the_adsorbate": 4.96, "between_its_periodic_images_without_the_slab": -0.03, "joining_the_two_in_those_shapes": -6.77}, "rVV10's_term_within_the_whole_eV": -0.97, "bader_charges_e": {"net_on_the_adsorbate's_atoms": -1.09, "at_its_closest_bonds_before_and_after": {"adsorbate Si (which had bonds to 4 O)": [3.32, 2.49], "surface Co": [-1.02, -1.23], "adsorbate O (which had bonds to 1 C and 1 Si)": [-1.42, -1.47], "surface Si": [0.41, 1.04]}}, "dipole_of_the_free_adsorbate_debye": 0.01, "work_function_clean_and_covered_eV": [5.33, 3.32], "d_band_centre_of_the_clean_site_from_the_fermi_level_eV": {"Co": -1.28}, "other_relaxed_structures": [{"binding": "1 of its O is bonded to 1 Si of the surface.", "closest_bonds": ["adsorbate O (which had bonds to 1 C and 1 Si) to surface Si, 2.08 Å"], "energy_from_the_same_zero_eV": -0.95}], "structure": {"about": "In Å, from the slab's nearest atom, with z along the outward normal.", "cell_ang": [[11.259, 0.0, 0.0], [-5.629, 9.75, 0.0], [0.0, 0.0, 32.0]], "adsorbate": ["Si 1.90 1.11 1.75", "C 2.00 5.06 3.01", "C 2.82 3.83 2.73", "O 2.16 2.96 1.75", "H 0.98 4.81 3.31", "H 1.95 5.71 2.13", "H 2.47 5.63 3.81", "H 2.97 3.21 3.61", "H 3.79 4.09 2.30", "C 0.91 1.29 5.61", "C 0.79 1.73 4.17", "O 1.84 1.14 3.42", "H 0.12 1.75 6.21", "H 0.82 0.20 5.70", "H 1.88 1.58 6.02", "H -0.18 1.44 3.75", "H 0.85 2.82 4.11", "C -1.50 -0.93 3.01", "C -0.02 -1.03 2.73", "O 0.42 -0.04 1.75", "H -1.76 -1.63 3.80", "H -1.78 0.07 3.32", "H -2.08 -1.19 2.12", "H 0.59 -0.85 3.62", "H 0.24 -2.01 2.31", "C 3.82 -1.50 3.46", "C 4.32 -0.21 2.85", "O 3.43 0.24 1.77", "H 3.70 -2.26 2.69", "H 4.54 -1.85 4.19", "H 2.86 -1.34 3.96", "H 4.37 0.60 3.57", "H 5.29 -0.34 2.37"], "nearest_atoms_of_the_slab": ["Si 0.00 0.00 0.00", "Si 1.92 3.31 0.00", "Si 3.75 0.04 -0.02", "Co 1.85 1.14 -0.58", "Si 3.78 6.53 -0.07", "Si -3.76 0.06 0.00", "Si -0.01 6.54 0.00", "Co 3.77 4.38 -0.75", "Co 0.01 -2.14 -0.75", "Si 5.64 3.28 -0.03", "Si 1.89 -3.21 -0.04", "Co -3.75 -2.13 -0.61", "Co 3.76 -2.12 -0.69", "Co 5.63 1.12 -0.69", "Co -1.86 1.11 -0.65", "Co 0.02 4.37 -0.65", "Si -1.89 -1.05 -1.40", "Si 1.88 5.47 -1.40", "Si 3.74 2.20 -1.41", "Si 1.88 -1.03 -1.41", "Si -0.01 2.21 -1.42", "Si 5.66 -1.06 -1.42"]}}, "as_the_other_functionals_relaxed_it": {"rev-vdW-DF2": {"lattice_longer_by_percent": 0.8, "bond_from_its_Si_to_Co_ang": 2.33}}, "orbital_levels_from_the_vacuum_eV": {"about": "An empty level within 1.2 eV of the vacuum is left out.", "r²SCAN+rVV10": {"free_adsorbate": {"highest_filled": -6.66}}}, "runs_below": "They are those on the slab with its adsorbate, and any that ran out of memory. The references' had like inputs, and are left out with their warnings. The first steps were stopped after six on purpose, which the DFT code can call a failure.", "run_times": ["run in the DFT code that needed more memory, 2 runs: 47 to 1,011 s each on 8 vCPUs (AMD EPYC, Intel Xeon).", "relaxations with a learned potential, and not DFT (114 atoms): 56 s on one shared H100.", "search for poses with the learned potential PET-MAD-S 1.6.0 and D3 (114 atoms): 2,174 s on 16 vCPUs (AMD EPYC).", "r²SCAN+rVV10 first steps from several poses in the DFT code, 3 runs (114 atoms): 2,748 to 5,500 s each on 8 vCPUs (Intel Xeon).", "r²SCAN+rVV10 relaxation, 2 runs (114 atoms): 553 to 1,553 s each on 8 vCPUs (AMD EPYC, Intel Xeon).", "r²SCAN+rVV10 single point (114 atoms): 854 s on 16 vCPUs (Intel Xeon).", "r²SCAN+rVV10 single point (114 atoms): 1,055 s on 8 vCPUs (Intel Xeon).", "rev-vdW-DF2 relaxation (114 atoms): 773 s on 8 vCPUs (AMD EPYC).", "rev-vdW-DF2 single point (114 atoms): 85 s on 8 vCPUs (AMD EPYC).", "vdW-DF2 relaxation (114 atoms): 2,451 s on 8 vCPUs (Intel Xeon).", "vdW-DF2 single point (114 atoms): 455 s on 8 vCPUs (Intel Xeon)."]}